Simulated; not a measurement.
{"formula": "SrCaZr8(PO4)12", "space_group": "P-1", "property": "band gap", "method": {"name": "HSE06, without phonons or spin–orbit coupling, but for the values that name the coupling", "program": "dft"}, "notes": ["Whether the gap is direct is left open, since the calculated cell is nearly 2 copies of a smaller one, whose bands it folds together."], "values": {"band_gap_eV": 6.3, "gap_type": null, "least_direct_gap_eV": null, "band_gap_with_spin_orbit_eV": 6.29}, "structure": {"cell": {"a": 8.791, "b": 9.22, "c": 15.225, "alpha": 105.99, "beta": 89.99, "gamma": 118.46}, "sites": [["Sr", "1a", 0, 0, 0], ["Ca", "1f", 0.5, 0, 0.5], ["Zr", "2i", 0.0367, 0.0743, 0.6796], ["Zr", "2i", 0.2243, 0.4496, 0.077], ["Zr", "2i", 0.2773, 0.5552, 0.4277], ["Zr", "2i", 0.4618, 0.9246, 0.8215], ["P", "2i", 0.1654, 0.7581, 0.6223], ["P", "2i", 0.2286, 0.7587, 0.9858], ["P", "2i", 0.2466, 0.7607, 0.2742], ["P", "2i", 0.2605, 0.2444, 0.2298], ["P", "2i", 0.272, 0.2426, 0.515], ["P", "2i", 0.3338, 0.242, 0.8794], ["O", "2i", 0.0119, 0.4115, 0.4041], ["O", "2i", 0.0493, 0.7377, 0.9562], ["O", "2i", 0.0874, 0.7856, 0.2733], ["O", "2i", 0.0964, 0.0872, 0.2395], ["O", "2i", 0.141, 0.9122, 0.6256], ["O", "2i", 0.1681, 0.2171, 0.5949], ["O", "2i", 0.1769, 0.09, 0.4267], ["O", "2i", 0.2021, 0.5898, 0.1996], ["O", "2i", 0.1987, 0.5938, 1.0059], ["O", "2i", 0.2223, 0.2648, 0.1362], ["O", "2i", 0.2235, 0.2634, 0.9557], ["O", "2i", 0.241, 0.215, 0.787], ["O", "2i", 0.2548, 0.7812, 0.7148], ["O", "2i", 0.2819, 0.7475, 0.5471], ["O", "2i", 0.2914, 0.7511, 0.3701], ["O", "2i", 0.3056, 0.4132, 0.5002], ["O", "2i", 0.3012, 0.4101, 0.3081], ["O", "2i", 0.3184, 0.9165, 0.0727], ["O", "2i", 0.336, 0.7824, 0.9071], ["O", "2i", 0.3545, 0.086, 0.8782], ["O", "2i", 0.4081, 0.9126, 0.2581], ["O", "2i", 0.4196, 0.2191, 0.2304], ["O", "2i", 0.4488, 0.253, 0.539], ["O", "2i", 0.4877, 0.592, 0.0984]], "relaxed_in": "r²SCAN", "starting_structure": "a calculated one from the Materials Project"}, "ground_state": {"method": "r²SCAN", "program": "dft", "energy_above_hull_meV_per_atom": 1, "band_gap_eV": 5.09, "magnetic_order": "none"}, "notes_on_the_results": {"notes": ["The gap with spin–orbit coupling is HSE06's, less the 0.01 eV that the coupling takes from the gap in r²SCAN on this structure."], "on_the_method": {"known_error": "In our tests on 19 crystals other than halides to which it gave over 6 eV, HSE06 missed the measured gap, mostly an edge of absorption, by 0.65 eV on average, and was usually too narrow."}}, "run_times": {"this_property": ["HSE06 single point with band energies (70 atoms, 4 k-points, bands at 6 k-points): 2.4 min on 32 vCPUs (Intel Xeon).", "r²SCAN+SOC single point with band energies (70 atoms, 12 k-points, with a search for the band edges over many further k-points): 1.9 min on 16 vCPUs (Intel Xeon).", "Together these used 1.8 vCPU-hours.", "Of these, the runs added for a study of the band edges with spin–orbit coupling (methods run: r²SCAN+SOC) used 31 vCPU-minutes.", "A calculation may also rest on runs that weren't added for it."]}}